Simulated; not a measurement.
{"material": "amorphous SiO₂/largely crystalline HfO₂ with an oxide layer of 75% Na and 25% In", "family": "dipole layers between amorphous silica and largely crystalline hafnia", "design": {"dopant": "In", "codopant": "Na", "share": 75}, "added_cations_1e14_per_cm2": {"In": 1.81, "Na": 5.44}, "method": "Learned potentials made this structure. NEP89 quenched the two films, and PET-MAD relaxed them, and then, with every mass set to 25 u, melted the middle of the stack at 5000 K, held it at 3200 K for 4.5 ps, cooled it to 1400 K in 9 ps and then to 100 K, and relaxed it. r²SCAN at 500 eV (PAW, Γ point, dipole correction) then relaxed it for up to 12 steps, towards 0.12 eV/Å. Atoms tagged 0 stayed where the potentials put them, and those tagged 2 moved as one body. The undoped stacks' and crystalline oxides' values were calculated beforehand in the DFT code, with the same PAW files. A threshold shift is the vacuum step of a blank, which is the same stack with a layer of HfO₂, less this stack's.", "check_against_measurements": "This method missed its check: for six elements, differences between mean shifts were 0.32 V off, where 0.25 was allowed and predicting no change gives 0.44. That supports a large change's direction, and not its size. The other quantities are unchecked. No measured shift was compared for In. No measured shift was compared for Na.", "limits": "There is no silicon channel, gate metal or fixed charge, and the layer was put at the interface by hand. The potentials have no explicit long-range electrostatics. PET-MAD's energies favour large dipoles more than r²SCAN's do, so it probably exaggerates differences between layers. The slab's free faces can set its gap. The melt's height is fixed by an assumed volume for each oxide, which the added thickness mostly repeats.", "note": "This is one small glass. Its step scatters from glass to glass by 0.6 to 1.2 V, depending on the layer, so only the mean of many is a prediction. A state's shares are as the DFT code divides it among the atoms, and another division would give other shares.", "zero_of_the_shifts": "The blank only adds HfO₂ to HfO₂, which should shift nothing, yet its vacuum step lies 0.26 ± 0.05 V from that of the stack with no layer, for an unknown cause. So the zero of these shifts is unsure by about that much, and those from the blank were mostly more negative than the measured ones.", "threshold_shift_of_all_cells_V": {"mean": -1.382, "standard_error": 0.087, "cells": 126, "mean_from_the_stack_with_no_layer": -1.115}, "r2SCAN": {"vacuum_step_hafnia_less_silica_eV": -1.05, "slab_gap_eV": 3.836, "highest_filled_state_shares": {"Si": 0.04, "O": 0.94, "Hf": 0.0, "In": 0.0, "Na": 0.02}, "lowest_empty_state_shares": {"Si": 0.01, "O": 0.52, "Hf": 0.28, "In": 0.17, "Na": 0.02}, "threshold_shift_V": -0.354, "largest_force_left_eV_per_angstrom": 0.074, "dopants": {"In": {"effective_coordination_number": 4.81, "oxygen_bond_angstrom": 2.133, "share_of_its_oxygens_on_Si": 0.3, "share_of_its_oxygens_on_Hf": 0.7}, "Na": {"effective_coordination_number": 4.06, "oxygen_bond_angstrom": 2.41, "share_of_its_oxygens_on_Si": 0.79, "share_of_its_oxygens_on_Hf": 0.32}}, "Si_O_Si_bridges": 43, "oxygens_on_one_Si": 10, "O_O_bonds": 0}, "structure_from_the_learned_potentials": {"cell_angstrom": [10.5, 10.5, 28.0], "elements": "Si O Si O O Si Si O Si O O O O Si O Si O O O O Si O Si O O Si Si Si O O O O Si O O Si O O O Si O O O Si O Si O O O O O O O Si Si O O O O O O O Si Si Si O Si O O Si O O O Hf O O O Hf Hf O Hf O O O O O O O O O O Hf O O O Hf O O O Hf O O O O O Hf O O O Hf O Hf O Hf Hf O Hf O O O O O Hf Hf O Hf Hf O O O Hf O Hf Hf O O Hf O O O Hf O Hf Hf O In Na Na O O Na Na O O O Na Na In", "tags": "00001100011011111111101000011110101011010100110101001100111000000000110012211121221212212221111111212211222122122122121112221111221221122122211111111111111111", "positions_angstrom": [[4.75, 7.036, 8.459], [2.42, 5.132, 5.713], [0.911, 1.338, 5.978], [9.968, 1.146, 5.209], [7.414, 1.583, 12.413], [7.374, 5.702, 9.084], [4.015, 5.354, 6.09], [6.361, 6.863, 8.669], [9.177, 10.267, 5.642], [10.121, 8.124, 9.545], [4.998, 0.718, 11.582], [8.077, 5.046, 7.811], [2.547, 7.088, 11.733], [3.754, 0.496, 10.528], [6.461, 4.649, 9.888], [9.041, 7.657, 10.68], [2.911, 4.841, 10.247], [9.625, 5.49, 14.113], [4.429, 0.697, 9.058], [2.064, 8.606, 9.479], [1.627, 4.619, 9.255], [4.184, 5.686, 7.699], [2.165, 8.645, 11.141], [8.884, 2.545, 7.923], [4.571, 6.675, 5.302], [6.017, 2.934, 6.065], [1.333, 4.062, 6.306], [6.258, 1.691, 11.315], [1.069, 9.222, 12.095], [7.436, 7.105, 13.719], [3.539, 9.504, 11.145], [9.097, 10.41, 7.282], [9.552, 4.439, 15.395], [2.568, 8.235, 5.322], [2.346, 1.33, 10.507], [8.727, 3.839, 6.95], [8.005, 8.77, 11.065], [6.808, 1.379, 9.77], [7.56, 3.459, 5.861], [9.024, 6.933, 13.553], [10.188, 4.301, 6.313], [5.436, 3.089, 11.537], [1.618, 2.688, 5.472], [0.97, 7.788, 8.674], [1.142, 6.141, 8.883], [0.796, 1.926, 10.646], [4.386, 8.223, 7.398], [0.266, 1.879, 12.129], [6.209, 0.022, 7.317], [10.127, 1.05, 9.745], [0.701, 8.116, 7.14], [10.209, 9.089, 5.121], [0.72, 3.527, 10.101], [3.602, 6.102, 10.978], [6.171, 10.5, 5.687], [0.667, 1.459, 7.577], [8.485, 6.239, 10.08], [7.354, 4.573, 12.419], [4.21, 7.173, 9.929], [5.818, 1.536, 5.226], [7.659, 10.104, 5.112], [1.819, 3.884, 7.828], [4.148, 8.184, 5.776], [5.887, 1.155, 8.427], [1.2, 8.951, 5.835], [4.926, 4.071, 5.673], [9.696, 1.158, 8.168], [5.078, 9.391, 5.186], [5.603, 2.233, 15.094], [6.078, 4.568, 11.455], [1.77, 10.483, 5.847], [5.759, 2.565, 7.636], [9.719, 1.866, 17.854], [4.307, 2.501, 22.464], [0.307, 9.505, 20.876], [4.699, 4.291, 18.765], [0.538, 4.4, 16.079], [3.609, 9.619, 19.074], [6.973, 7.751, 21.361], [6.979, 7.552, 19.199], [4.31, 6.0, 22.463], [3.164, 0.752, 22.886], [6.763, 2.611, 17.36], [5.606, 7.75, 22.834], [3.524, 7.713, 19.735], [0.309, 6.003, 20.876], [5.558, 9.504, 20.877], [6.159, 5.858, 17.361], [0.354, 4.251, 22.831], [8.083, 2.501, 21.072], [8.086, 6.002, 21.07], [1.39, 5.493, 17.49], [4.859, 8.502, 17.781], [9.717, 8.07, 14.471], [1.932, 4.093, 18.927], [4.783, 6.454, 18.867], [0.236, 10.13, 15.975], [10.227, 6.554, 17.959], [8.414, 4.252, 22.884], [8.212, 6.069, 18.188], [5.555, 2.503, 20.877], [3.165, 7.752, 22.885], [4.579, 0.831, 18.439], [7.973, 7.694, 16.701], [0.304, 2.5, 20.873], [9.559, 2.5, 22.46], [3.163, 4.252, 22.888], [4.715, 7.454, 15.093], [5.605, 4.25, 22.833], [9.562, 9.501, 22.464], [2.108, 0.89, 19.24], [9.558, 6.0, 22.461], [0.357, 0.753, 22.833], [5.466, 3.899, 16.722], [1.722, 4.252, 21.36], [2.835, 9.502, 21.074], [10.16, 8.272, 16.393], [5.558, 6.001, 20.876], [1.453, 7.297, 15.977], [6.787, 10.316, 16.539], [7.794, 4.367, 19.224], [8.416, 0.754, 22.888], [4.309, 9.502, 22.462], [6.972, 0.752, 21.362], [3.304, 6.222, 17.418], [7.401, 9.347, 18.141], [6.462, 6.715, 15.414], [3.728, 10.083, 15.689], [2.832, 2.502, 21.075], [2.836, 6.001, 21.074], [3.474, 2.68, 18.864], [5.605, 0.753, 22.835], [1.722, 0.751, 21.358], [3.327, 8.199, 16.33], [8.955, 3.065, 14.784], [8.084, 9.502, 21.08], [1.724, 7.752, 21.359], [9.37, 9.362, 18.081], [8.415, 7.749, 22.887], [0.356, 7.753, 22.832], [6.971, 4.252, 21.359], [7.326, 0.62, 19.255], [5.06, 0.826, 16.398], [8.128, 2.4, 18.764], [3.797, 2.715, 16.889], [0.541, 0.264, 17.974], [8.819, 1.028, 15.794], [9.151, 0.125, 11.641], [8.493, 5.04, 16.473], [4.875, 5.623, 11.861], [9.617, 3.968, 12.107], [5.926, 8.701, 11.852], [2.13, 9.154, 17.86], [6.045, 4.807, 15.0], [9.702, 7.006, 12.079], [1.115, 0.376, 13.681], [1.236, 7.326, 13.55], [7.033, 3.116, 13.897]]}, "structure_after_r2SCAN": {"cell_angstrom": [10.5, 10.5, 28.0], "elements": "Si O Si O O Si Si O Si O O O O Si O Si O O O O Si O Si O O Si Si Si O O O O Si O O Si O O O Si O O O Si O Si O O O O O O O Si Si O O O O O O O Si Si Si O Si O O Si O O O Hf O O O Hf Hf O Hf O O O O O O O O O O Hf O O O Hf O O O Hf O O O O O Hf O O O Hf O Hf O Hf Hf O Hf O O O O O Hf Hf O Hf Hf O O O Hf O Hf Hf O O Hf O O O Hf O Hf Hf O In Na Na O O Na Na O O O Na Na In", "tags": "00001100011011111111101000011110101011010100110101001100111000000000110012211121221212212221111111212211222122122122121112221111221221122122211111111111111111", "positions_angstrom": [[4.75, 7.036, 8.459], [2.42, 5.132, 5.713], [0.911, 1.338, 5.978], [9.968, 1.146, 5.209], [7.391, 1.649, 12.437], [7.379, 5.71, 9.077], [4.015, 5.354, 6.09], [6.361, 6.863, 8.669], [9.177, 10.267, 5.642], [10.105, 8.161, 9.49], [4.983, 0.758, 11.589], [8.077, 5.046, 7.811], [2.535, 7.102, 11.732], [3.755, 0.508, 10.525], [6.456, 4.654, 9.86], [9.001, 7.733, 10.606], [2.901, 4.848, 10.246], [9.588, 5.685, 14.051], [4.428, 0.702, 9.055], [2.054, 8.61, 9.487], [1.617, 4.619, 9.255], [4.184, 5.686, 7.699], [2.186, 8.666, 11.143], [8.884, 2.545, 7.923], [4.571, 6.675, 5.302], [6.017, 2.934, 6.065], [1.333, 4.062, 6.306], [6.249, 1.726, 11.32], [1.118, 9.275, 12.108], [7.377, 7.275, 13.616], [3.574, 9.504, 11.122], [9.097, 10.41, 7.282], [9.485, 4.653, 15.34], [2.568, 8.235, 5.322], [2.34, 1.331, 10.499], [8.727, 3.839, 6.95], [7.958, 8.857, 10.949], [6.797, 1.392, 9.778], [7.56, 3.459, 5.861], [8.969, 7.109, 13.473], [10.188, 4.301, 6.313], [5.42, 3.123, 11.521], [1.618, 2.688, 5.472], [0.97, 7.788, 8.674], [1.129, 6.143, 8.891], [0.788, 1.926, 10.644], [4.386, 8.223, 7.398], [0.27, 1.895, 12.131], [6.209, 0.022, 7.317], [10.123, 1.054, 9.747], [0.701, 8.116, 7.14], [10.209, 9.089, 5.121], [0.713, 3.529, 10.096], [3.585, 6.115, 10.972], [6.171, 10.5, 5.687], [0.667, 1.459, 7.577], [8.478, 6.279, 10.063], [7.346, 4.645, 12.369], [4.184, 7.176, 9.915], [5.818, 1.536, 5.226], [7.659, 10.104, 5.112], [1.819, 3.884, 7.828], [4.148, 8.184, 5.776], [5.887, 1.155, 8.427], [1.2, 8.951, 5.835], [4.926, 4.071, 5.673], [9.696, 1.158, 8.168], [5.078, 9.391, 5.186], [5.473, 2.479, 15.014], [6.063, 4.599, 11.42], [1.77, 10.483, 5.847], [5.759, 2.565, 7.636], [9.621, 2.079, 17.766], [4.212, 2.767, 22.368], [0.212, 9.771, 20.78], [4.624, 4.534, 18.683], [0.471, 4.624, 16.026], [3.545, 9.873, 18.999], [6.878, 8.017, 21.265], [6.896, 7.803, 19.104], [4.215, 6.266, 22.367], [3.069, 1.018, 22.79], [6.669, 2.853, 17.264], [5.511, 8.016, 22.738], [3.504, 7.973, 19.675], [0.214, 6.269, 20.78], [5.463, 9.77, 20.781], [6.084, 6.102, 17.262], [0.26, 4.517, 22.734], [7.988, 2.767, 20.976], [7.991, 6.268, 20.974], [1.314, 5.761, 17.399], [4.788, 8.767, 17.693], [9.641, 8.265, 14.385], [1.849, 4.377, 18.853], [4.717, 6.701, 18.781], [0.187, 10.326, 15.898], [10.14, 6.797, 17.87], [8.319, 4.518, 22.788], [8.12, 6.316, 18.102], [5.46, 2.768, 20.781], [3.071, 8.018, 22.789], [4.487, 1.09, 18.357], [7.876, 7.936, 16.6], [0.209, 2.766, 20.777], [9.464, 2.766, 22.364], [3.068, 4.518, 22.792], [4.647, 7.702, 15.015], [5.51, 4.516, 22.737], [9.467, 9.766, 22.368], [2.015, 1.147, 19.148], [9.464, 6.266, 22.365], [0.262, 1.018, 22.737], [5.369, 4.144, 16.635], [1.627, 4.518, 21.264], [2.741, 9.768, 20.978], [10.069, 8.491, 16.3], [5.463, 6.267, 20.78], [1.38, 7.512, 15.907], [6.687, 10.58, 16.44], [7.707, 4.62, 19.129], [8.321, 1.019, 22.792], [4.214, 9.768, 22.366], [6.877, 1.018, 21.266], [3.237, 6.476, 17.349], [7.292, 9.601, 18.032], [6.388, 6.936, 15.32], [3.607, 10.329, 15.606], [2.738, 2.768, 20.979], [2.742, 6.266, 20.978], [3.381, 2.947, 18.777], [5.511, 1.019, 22.739], [1.627, 1.017, 21.262], [3.253, 8.442, 16.251], [8.913, 3.268, 14.73], [7.989, 9.768, 20.984], [1.629, 8.017, 21.263], [9.262, 9.602, 17.974], [8.32, 8.015, 22.791], [0.262, 8.019, 22.736], [6.877, 4.517, 21.263], [7.242, 0.87, 19.156], [4.948, 1.075, 16.317], [8.037, 2.645, 18.664], [3.695, 2.961, 16.805], [0.45, 0.474, 17.905], [8.781, 1.221, 15.699], [9.152, 0.161, 11.692], [8.418, 5.27, 16.396], [4.862, 5.641, 11.844], [9.617, 3.965, 12.154], [5.932, 8.776, 11.862], [2.056, 9.364, 17.815], [5.978, 5.032, 14.913], [9.676, 7.16, 12.019], [1.203, 0.445, 13.71], [1.18, 7.38, 13.531], [6.977, 3.265, 13.878]]}, "run_times": ["melt and quench of 2 cells with the learned potential PET-MAD, 64 runs (158 atoms): 2,750 to 7,012 s each on 4 vCPUs (AMD EPYC, Intel Xeon).", "r²SCAN relaxation, 126 runs (158 atoms): 117 to 786 s each on 16 vCPUs (AMD EPYC, Intel Xeon).", "HSE06 single point, 4 runs (158 atoms): 365 to 646 s each on 16 vCPUs (AMD EPYC)."]}